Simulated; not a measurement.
{"formula": "Cs3YU2Te6", "space_group": "C2/m", "property": "effective masses", "method": {"name": "r²SCAN+rVV10 without spin–orbit coupling or phonons, as the bare bands' conductivity masses, averaged over each edge's carriers at 300 K", "program": "The DFT code and BoltzTraP2 26.3.1", "known_error": "We have no test on magnets or on bands as narrow as its holes', whose masses depend strongly on the functional, and whose real carriers often hop as small polarons."}, "notes": ["A carrier's mass is the harmonic mean over directions.", "The distance to the next band is the least at one k-point, among the states within 0.1 eV of the edge.", "A density-of-states mass is that of one band with both spins which would hold as many carriers.", "The moments are held in their order, which a real crystal may have lost at 300 K. Another order, even of nearly the same energy, can halve or double a heavy mass.", "Values are capped at 50 mₑ. A heavier mass is only rough, and the interpolation's noise can make it far too light.", "In reality an actinide's 5f bands are much changed by spin–orbit coupling and by correlation, which are left out, so the figures for any edge that is made of them are only a rough guide.", "Coordinates of k are in the reciprocal axes of the conventional cell.", "The remaining notes are on the crystal's structure and ground state.", "A partly filled 5f shell has several states in r²SCAN, and a calculation can end in one that is up to 0.1 eV per atom above the lowest, with another gap and another ranking of the magnetic orders.", "The ground state's moments on uranium are the spins alone, without the orbital moments that spin–orbit coupling brings. The real moments on uranium, and their order, may be quite different, or they may vanish.", "With spin–orbit coupling a gap in r²SCAN+rVV10 is usually too narrow, unless the bands are inverted, so it needn't be nearer the real one than the gap without.", "r²SCAN+rVV10 can choose the wrong magnetic order, or give one to a crystal that really has none."], "caution": "Some of these results are doubtful; see the notes after them.", "structure": {"cell": {"a": 7.962, "b": 13.788, "c": 9.26, "beta": 106.66}, "sites": [["Cs", "2a", 0, 0, 0], ["Cs", "4g", 0, 0.331, 0], ["Y", "2d", 0, 0.5, 0.5], ["U", "4h", 0, 0.1664, 0.5], ["Te", "4i", 0.2393, 0, 0.6958], ["Te", "8j", 0.2279, 0.3369, 0.6945]], "relaxed_in": "r²SCAN+rVV10", "starting_structure": "a calculated one from the Alexandria database"}, "values": {"electron_mass_mₑ": 0.41, "electron_masses_by_direction_mₑ": {"along a": 0.35, "along b": 0.35, "normal to the ab plane": 0.6}, "electron_density_of_states_mass_mₑ": 0.68, "effective_density_of_conduction_states_at_300_K_per_cm3": 1.4e+19, "conduction_bottom_at": "zone-boundary point k = (0, 1, 0)", "distance_to_the_next_conduction_band_of_its_spin_eV": 0.27, "distance_to_the_conduction_bottom_of_the_other_spin_eV": 0.26, "hole_mass_mₑ": 7.6, "hole_masses_by_direction_mₑ": {"along a": 5.1, "along b": 5.2, "normal to the ab plane": "over 50"}, "hole_density_of_states_mass_mₑ": 9.0, "effective_density_of_valence_states_at_300_K_per_cm3": 6.7e+20, "valence_top_at": "near k = (0.61, 0, −0.4)", "distance_to_the_next_valence_band_of_its_spin_eV": 0.0, "distance_to_the_valence_top_of_the_other_spin_eV": 1.43}, "ground_state": {"method": "r²SCAN+rVV10", "program": "dft", "energy_above_hull_meV_per_atom": null, "magnetic_order": "ferromagnetic", "kind_of_order_is_decided_in_this_method": false}, "notes_on_the_results": {"notes": ["Spin–orbit coupling, which is left out, takes much of r²SCAN+rVV10's gap, so the real masses may be far from these, and even several times lighter.", "Holes, whose edge lies at a point near k = (0.61, 0, −0.4): 5.09 mₑ along a, 5.24 along b and 190 normal to the ab plane, with a harmonic mean of 7.64. Their density-of-states mass, that of one band with both spins which would hold as many carriers as all their valleys do, is 8.97 mₑ. At the edge's own wavevector, the next band of its spin lies 0.03 eV lower. Among the states within 0.1 eV of the edge, that vertical distance falls to zero. The other spin's edge lies about 1.43 eV lower.", "HSE06 puts the conduction bottom at zone-boundary point k = (0.5, 0.5, −0.5), so the electrons' masses may differ from these.", "HSE06 puts the valence top at Γ, so the holes' masses may differ from these.", "The gap of these bands is well under HSE06's, 1.15 eV, so their edges may be other states than the real ones, or have other shapes.", "The remaining notes are on the crystal's structure and ground state.", "The magnetic order is undecided, since the lowest states are too close to rank with confidence.", "The magnetic order is in doubt, since the runs that ranked the orders may have filled the orbitals differently.", "In r²SCAN+rVV10, a gap as narrow as this crystal's is often half the real one, or less.", "A run with spin–orbit coupling can settle in several states, so it was started both afresh and from the saved density of a run without the coupling. The start from the density gives the values with the coupling, since it ended 18 meV per uranium atom below the fresh start, which had no gap, or one under 0.05 eV. These starts can't rule out a still lower state. Each run that read the density was on the DFT code, and its time includes a repeat of the run that saved it."]}, "run_times": {"this_property": ["r²SCAN+rVV10 single point with band energies, 7 runs (12 atoms, 100 k-points, spin-polarised): from 6.0 min (bands at 259 k-points) to 28 min (bands at 320 k-points) on 16 vCPUs, summing to 2.0 h.", "BoltzTraP2, band interpolation and Boltzmann transport (12 atoms, 11 bands, 774 irreducible k-points): 19 s on 4 vCPUs (Intel Xeon).", "Together these used 31 vCPU-hours."]}}